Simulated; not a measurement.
{"formula": "Sr2Mn(CO3)F5", "space_group": "P2_1/c", "property": "magnetic ground state among collinear orders", "method": {"name": "r²SCAN+U (U = 1.7 eV on Mn)", "program": "dft", "known_error": "On oxides and halides with a U in our tests, it told rightly whether a magnet has a net moment or is an antiferromagnet in 158 of 184, missed measured ordered moments by 0.3 μB on average, and gave an order to 10 of 11 that really have none. Its competing phases and elements may have used any of our builds. Put on one zero, their energies agreed within 0.13 meV per atom in nine of ten, but about one magnetic run in fifty ended in another state."}, "notes": ["The moments are spins alone, and a site's is that within a sphere whose radius is about 0.4 of its atom's shortest bond.", "A label such as O2 counts that element's sites, in the structure's order.", "In our tests on five chlorides and bromides, the gap in r²SCAN with a U was up to 1.5 eV too narrow. We have tested no fluoride, whose gap may be several eV too narrow."], "caution": "Some of these results are doubtful; see the notes after them.", "structure": {"cell": {"a": 5.539, "b": 8.881, "c": 13.715, "beta": 106.89}, "sites": [["Sr", "4e", 0.1965, 0.1441, 0.4118], ["Sr", "4e", 0.1929, 0.6097, 0.4031], ["Mn", "4e", 0.3094, 0.1249, 0.6705], ["C", "4e", 0.3184, 0.621, 0.64], ["O", "4e", 0.0862, 0.62, 0.5864], ["O", "4e", 0.3631, 0.6233, 0.7387], ["O", "4e", 0.495, 0.6197, 0.598], ["F", "4e", 0.0156, 0.6276, 0.9296], ["F", "4e", 0.1653, 0.5537, 0.2281], ["F", "4e", 0.1902, 0.2171, 0.2348], ["F", "4e", 0.3921, 0.2136, 0.0732], ["F", "4e", 0.4128, 0.5133, 0.084]], "relaxed_in": "r²SCAN+U (U = 1.7 eV on Mn)", "starting_structure": "a calculated one from the Materials Project"}, "values": {"magnetic_order": "ferromagnetic", "kind_of_order_is_decided_in_this_method": false, "net_moment_μB_per_formula_unit": 4.0, "magnetisation_T": 0.29, "site_moments_μB": {"Mn": 3.34, "O2": -0.03, "F2": 0.06, "F4": 0.05}, "list_of_orders": [{"order": "parallel spins", "energy_meV_per_magnetic_atom": 0}, {"order": "spins opposed in all of the Mn–Mn pairs at 5.12 Å and all at 5.41 Å", "energy_meV_per_magnetic_atom": 0.1}, {"order": "spins opposed in all of the Mn–Mn pairs at 5.12 Å and none at 5.41 Å", "energy_meV_per_magnetic_atom": 0.1}, {"order": "spins opposed in none of the Mn–Mn pairs at 5.12 Å and all at 5.41 Å", "energy_meV_per_magnetic_atom": 0.2}]}, "ground_state": {"method": "r²SCAN+U", "program": "dft", "energy_above_hull_meV_per_atom": 10}, "notes_on_the_results": {"notes": ["By their coarse meshes of k-points, the list's energies can be several meV off.", "The lowest orders that were compared lie within 1 meV per magnetic atom of each other, so in this method the crystal would order only below about 10 K, if at all, unless other pairs of spins couple more strongly.", "The magnetic order is undecided, since the lowest states are too close to rank with confidence. One of them has opposed spins and no net moment, and the values are for another.", "This is the lowest state found from 13 collinear starts. The list's distances and energies, per Mn, are from rougher runs with fewer k-points, on the structure relaxed from parallel spins. The gap depends on the order: in r²SCAN+U and on the same k-points, another state, with opposed spins and no net moment, has a gap that is 0.11 eV wider. In the rougher runs, an opposed order at +1.0 meV per Mn has a gap in r²SCAN+U that is 0.20 eV wider than parallel spins'. The list leaves out further states, from +0.5 up.", "The electrons with a U may settle in several states, and this is the lowest that a search found in this cell."]}}